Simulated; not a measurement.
{"formula": "Ca2Mg2CuP3", "space_group": "P6_3/mmc", "property": "elastic stiffness", "method": {"name": "r²SCAN, from the stresses under strains of about 1% with the atoms relaxed, at 0 K", "program": "dft", "known_error": "In our tests of r²SCAN on semiconductors and insulators without moments, the bulk modulus was typically 6% from the measured one (167 crystals), and the shear modulus 4%, mostly too high (57)."}, "notes": ["The constants are the independent ones, in Voigt's notation, with x along a and y in the plane of a and b.", "The first three moduli are a polycrystal's, as Hill's means of Reuss's and Voigt's bounds, and they give the sound speeds and the Debye temperature. The hydrostatic bulk modulus is a single crystal's, in the limit of zero pressure. The minimum conductivity is Cahill's estimate of what vibrations alone would carry in the same solid fully disordered, at high temperature, and isn't the crystal's.", "An elastically stable crystal can still have unstable vibrations."], "structure": {"cell": {"a": 4.142, "c": 21.77}, "sites": [["Ca", "4e", 0, 0, 0.1615], ["Mg", "4f", "1/3", "2/3", 0.543], ["Cu", "2c", "1/3", "2/3", 0.25], ["P", "2d", "1/3", "2/3", 0.75], ["P", "4f", "1/3", "2/3", 0.0796]], "relaxed_in": "r²SCAN", "starting_structure": "a calculated one, made by putting other elements into a structure from the Materials Project or the Crystallography Open Database and relaxing it with the learned potential PET-OMat"}, "values": {"bulk_modulus_GPa": 67.6, "shear_modulus_GPa": 49.2, "young_modulus_GPa": 119, "poisson_ratio": 0.21, "elastically_stable": true, "elastic_constants_GPa": {"C11": 148, "C12": 44.0, "C13": 31.5, "C33": 108, "C44": 48.1}, "density_g_per_cm3": 2.93, "hydrostatic_bulk_modulus_GPa": 66.5, "bulk_modulus_bounds_GPa": [66.5, 68.7], "shear_modulus_bounds_GPa": [49.0, 49.4], "universal_anisotropy_index": 0.07, "bulk_over_shear_modulus": 1.37, "young_moduli_along_x_y_z_GPa": [130, 130, 98.0], "linear_compressibilities_along_x_y_z_per_TPa": [4.09, 4.09, 6.86], "longitudinal_sound_speed_km_per_s": 6.74, "transverse_sound_speed_km_per_s": 4.1, "mean_sound_speed_km_per_s": 4.53, "debye_temperature_K": 495, "minimum_lattice_thermal_conductivity_W_per_m_K": 1.1}, "ground_state": {"method": "r²SCAN", "program": "dft", "energy_above_hull_meV_per_atom": 15, "magnetic_order": "none"}, "notes_on_the_results": {"notes": ["The remaining notes are on the crystal's structure and ground state.", "At its size, the gap in r²SCAN is typically 20 to 40% too narrow, by our tests, and can be under half the real one."]}, "run_times": {"this_property": ["r²SCAN relaxation in a fixed cell for the elastic constants, 4 runs (16 atoms, 200 k-points): from 15 s (3 steps) to 34 s (4 steps) on 16 vCPUs (AMD EPYC), summing to 87 s."]}}